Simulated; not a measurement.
{"material": "amorphous Ti₅₃Ga₃₀Si₁₇ oxide", "family": "optical oxide films and glasses", "design": {"base": "Ti", "second": "Si", "second_percent": 17, "third": "Ga", "third_percent": 30, "fourth": null, "fourth_percent": 0}, "nominal_atomic_percent": {"Ga": 10.53, "O": 64.91, "Si": 5.96, "Ti": 18.6}, "method": "One cell of this glass, which learned potentials quenched from the melt and DFT then relaxed. One cell's values scatter about the glass's. Springs kept the hot anions from pairing. So fast a quench leaves more disorder than a real glass has, and the composition may really crystallise or unmix. VASP then calculated the cells in r²SCAN+rVV10 at one k-point, without spin. A learned potential proposes how the ions follow a strain or a field, and directions in which it slides are pinned. That can leave one cell's modulus a fifth too high. The moduli are Voigt's averages, an upper bound. Neighbours are counted within 1.32 times the cation's usual distance to its three nearest anions, and their means are over the cations. The mean bond length averages each kind of bond's median. The formation energy is from the elements' crystals and molecules, with no correction. The electrons' responses are plain r²SCAN's. The spectrum is of independent electrons on a finer mesh, with the empty bands raised by HSE06's shift. Tauc's line is fitted where α is 30,000 to 200,000 per cm, and no gap is given where it ends well below the cells' lowest transitions. The index is at 633 nm, from ε∞ in a finite field, with that spectrum's dispersion.", "check_against_measurements": {"summary": "Against measurements on dense films and bulk glasses of oxides and oxynitrides, this method's mean error, and its root-mean-square error in a change, were: density 1% low and 5% (45 cases); Young's modulus 18% low and 21% (29 cases); index 1% high and 3% (34 cases); dielectric constant κ 3% low and 37% (76 cases); Tauc gap 13% low and 23% (31 cases, and 1 with no value). Over amorphous materials of all sorts, they were 1% high and 2% for 50 bond lengths, and 1% high and 13% for 53 coordination numbers. No formation energy or thermal conductivity was compared.", "properties": {"density": {"bar": "met", "least_change_taken_as_resolved": "12%"}, "Young's modulus": {"bar": "missed, with an error in a change of 21% (23% among films), against a bar of 11% and 64% for predicting no change", "least_change_taken_as_resolved": "26%"}, "refractive index": {"bar": "missed, with an error in a change of 4.1% among films, against a bar of 3.5% and 19% for predicting no change", "least_change_taken_as_resolved": "7%"}, "dielectric constant κ": {"bar": "missed, with an error in a change of 37% (45% among films), against a bar of 15% and 90% for predicting no change", "least_change_taken_as_resolved": "57%"}, "Tauc gap": {"bar": "missed, with an error in a change of 23%, against a bar of 9% and 39% for predicting no change", "least_change_taken_as_resolved": "26%"}, "mean bond length": {"bar": "missed, with an error in a change of 2.7% among films, against a bar of 2% and 22% for predicting no change", "least_change_taken_as_resolved": "4%"}, "mean coordination number": {"bar": "missed, with an error in a change of 13% (15% among films), against a bar of 10% and 69% for predicting no change", "least_change_taken_as_resolved": "17%"}}}, "atoms_in_the_cell": {"Ga": 12, "O": 66, "Si": 5, "Ti": 19}, "density_g_per_cm3": 3.908, "youngs_modulus_gpa": 106.425, "mean_coordination": 5.028, "mean_bond_length_angstrom": 1.886, "formation_energy_ev_per_atom": -2.843, "bulk_modulus_gpa": 99.906, "shear_modulus_gpa": 40.238, "failures": [], "structure_from_the_learned_potential": {"cubic_cell_side_angstrom": 10.785, "positions_angstrom": {"Ga": [[8.609, 10.28, 4.323], [5.786, 1.069, 8.722], [6.465, 2.19, 2.995], [9.612, 2.903, 2.119], [0.949, 9.33, 6.647], [10.083, 7.484, 4.678], [4.955, 2.72, 5.759], [4.692, 6.281, 6.59], [6.806, 8.302, 5.927], [4.951, 9.058, 10.638], [4.133, 3.74, 1.427], [5.105, 6.059, 10.015]], "O": [[8.693, 4.174, 1.059], [0.974, 3.61, 10.452], [4.99, 2.551, 7.602], [5.73, 2.609, 9.877], [3.073, 5.026, 2.202], [10.153, 10.62, 3.469], [10.348, 5.622, 9.112], [7.476, 1.085, 7.985], [6.48, 6.368, 5.695], [1.97, 0.496, 3.161], [10.03, 7.213, 2.809], [8.254, 6.942, 8.836], [2.416, 4.249, 8.078], [10.052, 5.768, 5.259], [9.741, 0.855, 8.71], [5.998, 10.677, 10.202], [8.131, 3.259, 6.588], [3.999, 9.634, 4.022], [1.518, 6.516, 0.847], [1.524, 4.437, 4.658], [3.299, 9.519, 10.19], [0.979, 9.102, 1.801], [10.32, 4.503, 2.942], [4.383, 10.76, 7.926], [5.274, 0.801, 2.837], [9.627, 10.501, 0.614], [0.245, 1.943, 1.615], [7.857, 8.987, 10.435], [8.571, 8.526, 5.087], [8.371, 0.89, 5.519], [5.831, 9.28, 1.429], [8.317, 3.637, 9.451], [0.504, 7.623, 7.318], [1.333, 10.264, 8.277], [2.994, 1.952, 9.515], [4.099, 1.056, 5.408], [7.63, 5.708, 3.32], [1.301, 0.384, 10.657], [10.554, 3.097, 7.827], [6.242, 9.983, 5.203], [9.276, 6.602, 0.582], [6.15, 7.84, 3.672], [7.318, 9.103, 7.637], [0.281, 8.38, 10.138], [7.552, 10.289, 2.772], [5.793, 7.827, 9.464], [9.921, 3.083, 4.96], [3.144, 2.201, 1.497], [4.179, 7.021, 0.545], [9.54, 9.228, 8.536], [5.007, 8.208, 6.622], [3.833, 2.999, 3.856], [4.79, 5.486, 8.278], [0.892, 8.376, 4.81], [4.253, 4.452, 5.906], [7.631, 1.553, 0.769], [3.257, 6.646, 5.314], [4.056, 4.454, 10.488], [10.221, 10.29, 6.298], [2.901, 7.516, 2.816], [5.928, 3.452, 1.752], [6.559, 2.727, 4.793], [6.771, 5.353, 10.55], [2.729, 9.403, 6.122], [8.312, 2.325, 3.31], [5.033, 5.431, 3.618]], "Si": [[7.324, 8.29, 9.078], [2.989, 6.529, 1.545], [6.289, 6.27, 4.044], [10.702, 4.451, 4.595], [8.323, 2.496, 5.103]], "Ti": [[1.78, 2.13, 0.308], [0.44, 0.057, 2.169], [10.524, 10.351, 9.834], [8.826, 10.533, 7.395], [2.788, 0.046, 9.133], [4.451, 10.024, 6.159], [5.75, 9.594, 3.27], [7.433, 10.402, 0.775], [3.56, 1.161, 3.559], [2.708, 8.192, 4.478], [7.0, 3.145, 0.167], [10.289, 7.482, 8.715], [3.337, 4.793, 4.321], [8.786, 2.559, 8.079], [0.746, 4.202, 8.769], [3.981, 3.627, 8.754], [9.044, 5.727, 2.256], [8.526, 5.455, 10.095], [0.216, 7.706, 1.119]]}}, "structure_relaxed_by_dft": {"cubic_cell_side_angstrom": 10.773, "positions_angstrom": {"Ga": [[8.625, 10.296, 4.348], [5.763, 1.076, 8.715], [6.519, 2.139, 2.942], [9.63, 2.908, 2.112], [0.949, 9.337, 6.63], [10.07, 7.492, 4.68], [4.964, 2.735, 5.73], [4.696, 6.261, 6.591], [6.794, 8.287, 5.892], [4.966, 9.071, 10.629], [4.129, 3.725, 1.48], [5.093, 6.037, 10.037]], "O": [[8.701, 4.16, 1.047], [0.944, 3.591, 10.427], [4.975, 2.543, 7.582], [5.712, 2.611, 9.869], [3.004, 4.994, 2.199], [10.158, 10.623, 3.463], [10.324, 5.601, 9.088], [7.462, 1.083, 7.983], [6.478, 6.323, 5.691], [1.989, 0.465, 3.182], [9.994, 7.237, 2.8], [8.235, 6.907, 8.818], [2.42, 4.23, 8.064], [10.031, 5.774, 5.265], [9.729, 0.845, 8.682], [6.03, 10.66, 10.191], [8.097, 3.294, 6.588], [4.018, 9.583, 4.024], [1.474, 6.506, 0.825], [1.526, 4.453, 4.669], [3.297, 9.566, 10.252], [0.985, 9.104, 1.771], [10.328, 4.514, 2.94], [4.361, 10.742, 7.932], [5.265, 0.79, 2.83], [9.585, 10.484, 0.599], [0.272, 1.936, 1.621], [7.846, 8.93, 10.439], [8.557, 8.525, 5.089], [8.375, 0.921, 5.55], [5.848, 9.246, 1.445], [8.311, 3.594, 9.45], [0.495, 7.621, 7.297], [1.314, 10.234, 8.291], [2.989, 1.94, 9.501], [4.108, 1.065, 5.378], [7.623, 5.669, 3.315], [1.276, 0.398, 10.644], [10.56, 3.068, 7.794], [6.24, 10.01, 5.208], [9.262, 6.581, 0.572], [6.204, 7.849, 3.714], [7.299, 9.075, 7.634], [0.274, 8.368, 10.11], [7.558, 10.303, 2.782], [5.767, 7.805, 9.455], [9.914, 3.1, 4.983], [3.151, 2.162, 1.504], [4.147, 6.999, 0.572], [9.517, 9.214, 8.521], [4.991, 8.2, 6.585], [3.835, 3.035, 3.831], [4.786, 5.459, 8.284], [0.889, 8.395, 4.796], [4.266, 4.465, 5.871], [7.604, 1.554, 0.823], [3.228, 6.639, 5.338], [4.04, 4.422, 10.501], [10.192, 10.273, 6.284], [2.828, 7.457, 2.843], [5.938, 3.454, 1.756], [6.567, 2.72, 4.755], [6.769, 5.321, 10.53], [2.725, 9.427, 6.109], [8.35, 2.322, 3.315], [4.995, 5.492, 3.563]], "Si": [[7.308, 8.256, 9.072], [2.936, 6.504, 1.546], [6.29, 6.261, 4.034], [10.689, 4.462, 4.6], [8.309, 2.522, 5.101]], "Ti": [[1.785, 2.126, 0.297], [0.476, 0.066, 2.181], [10.518, 10.328, 9.796], [8.788, 10.516, 7.384], [2.791, 0.048, 9.124], [4.458, 10.028, 6.133], [5.76, 9.596, 3.254], [7.49, 10.386, 0.777], [3.563, 1.206, 3.533], [2.707, 8.194, 4.486], [6.989, 3.146, 0.17], [10.27, 7.467, 8.691], [3.313, 4.856, 4.305], [8.781, 2.552, 8.047], [0.749, 4.185, 8.74], [3.994, 3.631, 8.752], [9.043, 5.728, 2.25], [8.537, 5.416, 10.067], [0.188, 7.716, 1.109]]}}, "run_times": ["melt and quench on the learned potential PET-MAD-S 1.6, 6 runs (97 to 102 atoms): 7,853 to 9,156 s each on 4 vCPUs (AMD EPYC).", "r²SCAN+rVV10 relaxation in VASP, 6 runs (97 to 102 atoms): 1,297 to 14,133 s each on 16 vCPUs (AMD EPYC, Intel Xeon).", "r²SCAN response to a field in VASP, 4 runs (97 atoms): 868 to 3,243 s each on 16 vCPUs (AMD EPYC, Intel Xeon).", "r²SCAN+rVV10 force constants in VASP, 4 runs (97 atoms): 942 to 3,166 s each on 16 vCPUs (AMD EPYC, Intel Xeon).", "r²SCAN+rVV10 elastic constants in VASP, 6 runs (97 to 102 atoms): 1,607 to 4,580 s each on 16 vCPUs (AMD EPYC, Intel Xeon).", "HSE06 levels in VASP, 4 runs (97 atoms): 198 to 280 s each on 16 vCPUs (AMD EPYC, Intel Xeon).", "r²SCAN optical spectrum in VASP, 4 runs (97 atoms): 599 to 902 s each on 16 vCPUs (AMD EPYC)."]}